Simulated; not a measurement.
{"formula": "La3GeN", "space_group": "P4/mbm", "property": "orbital make-up of the electronic states", "method": {"name": "r²SCAN+rVV10, with Löwdin's projections of the states", "program": "our DFT code", "known_error": "In our tests on 61 crystals, our DFT code and VASP agreed within 0.05 eV on a centre and 1 point on a share nine times in ten, but another choice of orbitals often changes a share by 10 to 60% of itself, and typically moves a centre by 0.1 eV, or by 0.3 for an early metal's d and 0.7 for a metal's p."}, "notes": ["Our DFT code projects the states on free atoms' orbitals, made orthogonal by Löwdin's method, and our own script averages over energy, so counts and shares are approximate.", "A shell's centre is the mean energy of the middle 80% of its filled states, over all its element's atoms, and its marks are the means around their 10% and 90% points. Its count includes its share of the bonds, so a formally empty shell has one too.", "What a shell has below the lowest energy that is counted, as in the 2s bands of N, O and F, is left out, so its count can be short.", "Energies are from the Fermi level, and states are counted down to −12 eV, or −17 for Ge 4s. A shell may have gaps between its marks, so its centre is a mean and needn't be a level. Weight in a distant band can pull a mark far out, and the centre too.", "Densities of states are of both spins, and are converged to about 5%, except beside narrow peaks and in dips. Those at the Fermi level are averaged over about 0.1 eV, so beside a steep edge they take in its tail.", "The rest of the states lies in shells that aren't named, such as most elements' outer s, or in no orbital, as between the atoms. Most metals' empty p shells aren't projected on, so their neighbours' counts and shares take in part of that weight.", "The d shell of La is wide enough to take in part of the neighbours' states, so its weight in the filled states and at the Fermi level can be too high.", "The f shell of La is empty in the free atom, so its count is mixed in from other states, and its weight in the filled states and at the Fermi level depends much on the projection."], "caution": "The crystal's structure or ground state is in some doubt; see the notes after the results.", "structure": {"cell": {"a": 6.929, "c": 5.23}, "sites": [["La", "2a", 0, 0, 0], ["La", "4h", 0.1883, 0.6883, 0.5], ["Ge", "2d", 0, 0.5, 0], ["N", "2b", 0, 0, 0.5]], "relaxed_in": "r²SCAN+rVV10", "starting_structure": "a calculated one from the Open Quantum Materials Database"}, "values": {"filled_shells": {"La 5d": {"electrons_per_atom": 1.9, "centre_eV": -2.0, "lower_mark_eV": -5.0, "upper_mark_eV": -0.2}, "La 4f": {"electrons_per_atom": 0.2, "centre_eV": -2.05, "lower_mark_eV": -3.8, "upper_mark_eV": -0.2}, "Ge 4s": {"electrons_per_atom": 1.4, "centre_eV": -7.96, "lower_mark_eV": -8.2, "upper_mark_eV": -7.8}, "Ge 4p": {"electrons_per_atom": 3.0, "centre_eV": -1.86, "lower_mark_eV": -2.7, "upper_mark_eV": -1.1}, "N 2p": {"electrons_per_atom": 3.9, "centre_eV": -3.2, "lower_mark_eV": -4.2, "upper_mark_eV": -2.2}}, "states_at_the_fermi_level_per_eV_per_atom": 0.6, "mean_states_per_eV_per_atom_in_ranges_from_the_fermi_level": {"−1.5 to 0 eV": 0.44, "−0.3 to 0 eV": 0.64, "0 to 0.3 eV": 0.62, "0 to 1.5 eV": 0.92}, "shares_at_the_fermi_level_percent": {"La 5d": 80, "La 4f": 8, "Ge 4p": 5, "N 2p": 1, "the rest": 6}, "states_at_the_fermi_level_per_eV_per_atom_of_its_element": {"La 5d": 0.79, "La 4f": 0.077, "Ge 4s": 0.015, "Ge 4p": 0.16, "N 2p": 0.039}}, "ground_state": {"method": "r²SCAN+rVV10", "program": "our DFT code", "energy_above_hull_meV_per_atom": 25, "magnetic_order": "ferromagnetic", "kind_of_order_is_decided_in_this_method": false}, "notes_on_the_results": {"notes": ["Within 1.5 eV of the Fermi level the density of states, per eV and atom and averaged over about 0.1 eV, is highest (1.37) at +1.15 eV. Within 1.5 eV of the Fermi level it is lowest (0.16) at −0.90 eV.", "The remaining notes are on the crystal's structure and ground state.", "An estimate puts this formula's other structure higher. It rests on a stored DFT result in our DFT code's r²SCAN, shifted by a fit to the scale of our DFT code's r²SCAN+rVV10. Only the shift depends on a structure that a learned potential relaxed.", "The magnetic order is undecided, since the lowest states are too close to rank with confidence. DFT often gives a metal weak moments that the real one lacks, so this one's may not be real."]}, "run_times": {"this_property": ["Our DFT code, r²SCAN+rVV10 single point with density of states, 2 runs (10 atoms, 1,300-point k-mesh for the density of states, spin-polarised): 51 s (175 k-points) and 1.7 min (640 k-points) on 16 vCPUs (AMD EPYC)."]}}